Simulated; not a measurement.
{"formula": "CaAu8Al4", "space_group": "I4/mmm", "property": "electric field gradients and quadrupole couplings", "method": {"name": "r²SCAN", "program": "dft", "known_error": "These runs use's own PAW data, which differ from the ground state's."}, "notes": ["The gradients are for atoms at rest. Vzz is the tensor's principal value of largest size. A coupling is the size of eQVzz/h, for the isotope's tabulated quadrupole moment Q (Stone, IAEA, INDC(NDS)-0833, 2021). A site's number counts its element's sites in the structure's order.", "Spin–orbit coupling is left out, which can move the gradients at and beside Au. In our tests it moved some heavy elements' by next to nothing, and Bi's in Bi₂Se₃ by over half."], "caution": "Some of these results are doubtful; see the notes after them.", "values": {"sites": {"Ca": {"Vzz_1e21_V_per_m2": 2.52, "asymmetry": 0.0, "isotope": "43Ca", "quadrupole_coupling_size_MHz": 2.49, "highest_NQR_line_MHz": 0.533}, "Au1": {"Vzz_1e21_V_per_m2": 13.2, "asymmetry": 0.46, "Vzz_axis": "at right angles to c (towards a neighbouring Ca)", "isotope": "197Au", "quadrupole_coupling_size_MHz": 174, "highest_NQR_line_MHz": 90.2}, "Au2": {"Vzz_1e21_V_per_m2": -6.69, "asymmetry": 0.0, "Vzz_axis": "at right angles to c", "isotope": "197Au", "quadrupole_coupling_size_MHz": 88.5, "highest_NQR_line_MHz": 44.3}, "Al": {"Vzz_1e21_V_per_m2": 1.15, "asymmetry": 0.47, "isotope": "27Al", "quadrupole_coupling_size_MHz": 4.09, "highest_NQR_line_MHz": 1.18}}}, "structure": {"cell": {"a": 9.081, "c": 5.579}, "sites": [["Ca", "2a", 0, 0, 0], ["Au", "8i", 0.3239, 0, 0], ["Au", "8j", 0.2777, 0.5, 0], ["Al", "8f", 0.25, 0.25, 0.25]], "relaxed_in": "r²SCAN", "starting_structure": "a calculated one from the Open Quantum Materials Database"}, "ground_state": {"method": "r²SCAN", "program": "dft", "energy_above_hull_meV_per_atom": 15, "magnetic_order": "none"}, "notes_on_the_results": {"notes": ["At Au2, a coarser mesh of k-points changes the gradient by 10%.", "By Löwdin's projections in the DFT code, Au1's d orbitals hold 9.67 electrons, and dxy + dx²−y² − (dxz + dyz)/2 − dz² is −0.05, with z along the axis of Vzz; Au2's d orbitals hold 9.66 electrons, and dxy + dx²−y² − (dxz + dyz)/2 − dz² is +0.08, with z along the axis of Vzz. These counts move charge from anions to cations, so they compare only between sites with like neighbours, and to about 0.03 electron. A positive imbalance makes Vzz more positive, but uneven p orbitals, which aren't counted, often outweigh it.", "The gradient at Au1 and Au2 is less sure than the known error says. Those of linear gold(I) were 11 to 38% too small, and those of square-planar gold(III) up to 1.9 mm/s off, most of all where the measured one is near zero.", "At Ca and Al, a coarser mesh of k-points may change the gradient by up to a quarter, or by 0.04 × 10²¹ V/m² where it is small."]}, "run_times": {"this_property": ["r²SCAN single point with electric field gradients (13 atoms, 864 k-points): 1.8 min on 4 vCPUs (Intel Xeon).", "r²SCAN single point with electric field gradients on a coarser k-mesh as a check (13 atoms, 384 k-points): 24 s on 4 vCPUs (Intel Xeon).", "r²SCAN single point (13 atoms, 384 k-points): 36 s on 4 vCPUs (AMD EPYC).", "Together these used 11 vCPU-minutes."]}}